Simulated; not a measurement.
{"material": "amorphous SiO₂/largely crystalline HfO₂ with an oxide layer of Ac", "family": "dipole layers between amorphous silica and largely crystalline hafnia", "design": {"dopant": "Ac", "codopant": null, "share": 50}, "added_cations_1e14_per_cm2": {"Ac": 7.26}, "method": "Learned potentials made this structure. NEP89 quenched the two films, and PET-MAD relaxed them, and then, with every mass set to 25 u, melted the middle of the stack at 5000 K, held it at 3200 K for 4.5 ps, cooled it to 1400 K in 9 ps and then to 100 K, and relaxed it. r²SCAN at 500 eV (PAW, Γ point, dipole correction) then relaxed it for up to 12 steps, towards 0.12 eV/Å. Atoms tagged 0 stayed where the potentials put them, and those tagged 2 moved as one body. The undoped stacks' and crystalline oxides' values were calculated beforehand in the DFT code, with the same PAW files. A threshold shift is the vacuum step of a blank, which is the same stack with a layer of HfO₂, less this stack's.", "check_against_measurements": "This method missed its check: for six elements, differences between mean shifts were 0.32 V off, where 0.25 was allowed and predicting no change gives 0.44. That supports a large change's direction, and not its size. The other quantities are unchecked. No measured shift was compared for Ac.", "limits": "There is no silicon channel, gate metal or fixed charge, and the layer was put at the interface by hand. The potentials have no explicit long-range electrostatics. PET-MAD's energies favour large dipoles more than r²SCAN's do, so it probably exaggerates differences between layers. The slab's free faces can set its gap. The melt's height is fixed by an assumed volume for each oxide, which the added thickness mostly repeats.", "note": "This is one small glass. Its step scatters from glass to glass by 0.6 to 1.2 V, depending on the layer, so only the mean of many is a prediction. A state's shares are as the DFT code divides it among the atoms, and another division would give other shares.", "zero_of_the_shifts": "The blank only adds HfO₂ to HfO₂, which should shift nothing, yet its vacuum step lies 0.26 ± 0.05 V from that of the stack with no layer, for an unknown cause. So the zero of these shifts is unsure by about that much, and those from the blank were mostly more negative than the measured ones.", "threshold_shift_of_all_cells_V": {"mean": -0.705, "standard_error": 0.076, "cells": 128, "mean_from_the_stack_with_no_layer": -0.44}, "r2SCAN": {"vacuum_step_hafnia_less_silica_eV": -2.494, "slab_gap_eV": 3.393, "highest_filled_state_shares": {"Si": 0.03, "O": 0.95, "Hf": 0.0, "Ac": 0.01}, "lowest_empty_state_shares": {"Si": 0.0, "O": 0.4, "Hf": 0.6, "Ac": 0.0}, "threshold_shift_V": 1.643, "largest_force_left_eV_per_angstrom": 0.247, "dopants": {"Ac": {"effective_coordination_number": 5.28, "oxygen_bond_angstrom": 2.534, "share_of_its_oxygens_on_Si": 0.64, "share_of_its_oxygens_on_Hf": 0.45}}, "Si_O_Si_bridges": 38, "oxygens_on_one_Si": 20, "O_O_bonds": 0}, "structure_from_the_learned_potentials": {"cell_angstrom": [10.5, 10.5, 30.0], "elements": "Si O Si O O O O O O Si O O O O Si Si O Si O Si O O O O Si O Si Si O O Si O O Si Si Si O O O Si O Si O O O Si Si Si Si O O O O O O O O O O O Si Si O O Si O O Si O O O O O O O Hf Hf O O Hf O O O Hf O O Hf O Hf O O Hf O Hf O O Hf Hf O O Hf O O Hf O O O O Hf Hf Hf O O O O O Hf O Hf O O O O O O O O Hf Hf O O O Hf Hf Hf O O O O O O Hf Hf O Ac O O Ac O Ac O Ac O Ac O O O Ac O Ac Ac O O O", "tags": "00010100001101010001111001111001111101100101001000011001000111011110001111212111112121212121211111221211212122221112212222211211122122121222122211111111111111111111", "positions_angstrom": [[9.522, 5.212, 6.44], [1.116, 10.161, 7.65], [8.882, 2.516, 6.433], [2.838, 6.205, 14.678], [2.77, 6.05, 5.607], [8.789, 0.246, 13.934], [8.828, 3.955, 5.656], [6.67, 3.954, 9.006], [2.35, 8.626, 5.725], [1.227, 9.735, 6.061], [7.253, 7.673, 12.476], [8.817, 2.934, 14.296], [7.623, 1.512, 6.166], [4.486, 8.226, 10.136], [9.323, 7.994, 6.38], [3.332, 4.531, 9.202], [2.025, 3.406, 5.345], [4.542, 7.228, 8.89], [2.175, 1.933, 7.396], [9.965, 2.381, 10.357], [8.648, 1.427, 10.423], [0.458, 1.758, 9.274], [1.122, 4.153, 13.812], [5.944, 7.46, 8.072], [6.15, 8.318, 6.692], [2.45, 3.136, 15.906], [8.758, 4.456, 14.962], [10.059, 8.113, 9.415], [2.756, 0.438, 9.596], [8.635, 5.38, 7.807], [1.447, 2.0, 5.938], [7.543, 9.595, 10.713], [5.842, 2.083, 10.966], [8.214, 8.264, 11.393], [7.899, 1.534, 14.289], [2.516, 7.692, 14.057], [1.71, 0.561, 5.218], [4.164, 3.154, 9.431], [5.086, 2.945, 16.295], [3.375, 7.465, 6.176], [9.518, 6.581, 5.597], [5.376, 2.512, 12.562], [7.717, 8.217, 6.272], [4.412, 5.721, 9.464], [3.365, 7.484, 7.801], [2.111, 4.739, 6.321], [0.812, 8.584, 11.826], [8.258, 4.146, 8.783], [6.875, 0.624, 7.332], [3.033, 4.495, 7.617], [9.944, 7.774, 7.886], [3.936, 1.757, 12.796], [0.198, 2.602, 11.765], [5.924, 9.937, 6.784], [8.842, 2.826, 8.031], [9.906, 9.693, 9.743], [4.935, 7.755, 5.72], [0.576, 4.932, 6.82], [10.242, 9.147, 5.691], [0.868, 7.791, 10.35], [8.498, 10.49, 9.735], [5.687, 2.69, 9.446], [5.98, 1.523, 8.324], [8.819, 7.325, 10.188], [3.656, 2.293, 16.659], [9.267, 3.951, 10.113], [3.591, 0.699, 16.248], [1.67, 0.915, 8.548], [10.326, 1.927, 6.061], [8.086, 10.448, 8.177], [2.074, 4.664, 10.184], [9.682, 8.593, 12.206], [8.473, 9.428, 16.81], [8.513, 3.38, 20.951], [1.43, 4.623, 24.778], [6.873, 2.839, 17.257], [8.435, 6.068, 23.248], [8.785, 2.457, 17.795], [3.266, 5.301, 19.162], [1.578, 4.914, 15.622], [7.994, 6.056, 21.006], [1.418, 10.044, 21.193], [6.678, 2.232, 22.772], [4.606, 1.414, 19.46], [1.423, 2.18, 24.715], [6.635, 7.212, 18.847], [3.179, 3.475, 24.354], [1.445, 5.516, 21.184], [6.68, 3.482, 24.358], [10.377, 4.782, 19.226], [4.933, 9.874, 24.774], [3.242, 4.204, 20.864], [10.177, 7.475, 22.757], [3.325, 9.407, 20.9], [10.438, 10.409, 18.714], [1.591, 8.588, 15.025], [10.264, 9.305, 20.326], [10.457, 3.878, 20.988], [6.683, 10.202, 22.961], [8.436, 9.88, 24.772], [6.728, 4.2, 20.836], [3.183, 4.946, 22.962], [4.288, 8.041, 17.45], [9.396, 0.698, 17.153], [10.18, 10.201, 22.951], [5.047, 5.671, 21.112], [3.178, 2.225, 22.767], [3.406, 2.46, 18.261], [4.933, 0.817, 23.252], [10.183, 8.729, 24.34], [1.431, 0.814, 23.24], [10.172, 2.229, 22.761], [4.739, 0.422, 21.212], [1.568, 9.942, 12.13], [0.451, 0.71, 15.987], [8.431, 2.187, 24.724], [4.933, 6.064, 23.251], [10.324, 7.599, 19.354], [3.184, 8.727, 24.345], [6.693, 7.48, 22.766], [3.186, 7.474, 22.762], [3.185, 10.198, 22.954], [4.927, 4.626, 24.782], [6.158, 1.148, 18.31], [3.404, 10.335, 19.133], [1.432, 7.432, 24.71], [6.78, 4.257, 18.82], [4.514, 6.985, 19.088], [1.351, 6.259, 19.151], [8.443, 7.436, 24.723], [6.682, 4.953, 22.969], [7.519, 4.473, 16.065], [8.431, 0.821, 23.246], [1.432, 6.06, 23.244], [7.036, 7.862, 20.737], [4.926, 2.182, 24.728], [4.944, 3.105, 20.608], [4.938, 7.433, 24.721], [8.432, 4.63, 24.779], [10.182, 4.947, 22.958], [8.334, 9.335, 20.788], [6.688, 8.73, 24.35], [10.178, 3.476, 24.35], [1.434, 9.874, 24.765], [5.71, 6.306, 13.713], [2.638, 7.828, 19.654], [6.767, 7.848, 15.242], [8.56, 5.762, 18.067], [10.038, 4.816, 15.935], [1.349, 1.676, 13.799], [1.455, 7.375, 12.76], [4.012, 10.132, 11.303], [6.541, 1.688, 13.42], [8.986, 8.391, 14.655], [7.459, 1.304, 15.87], [5.071, 8.322, 20.547], [3.924, 8.259, 13.508], [2.073, 9.534, 17.193], [8.586, 5.669, 13.923], [0.482, 5.082, 11.765], [5.984, 9.569, 16.62], [1.389, 6.277, 17.189], [5.461, 4.083, 12.84], [1.677, 2.972, 20.674]]}, "structure_after_r2SCAN": {"cell_angstrom": [10.5, 10.5, 30.0], "elements": "Si O Si O O O O O O Si O O O O Si Si O Si O Si O O O O Si O Si Si O O Si O O Si Si Si O O O Si O Si O O O Si Si Si Si O O O O O O O O O O O Si Si O O Si O O Si O O O O O O O Hf Hf O O Hf O O O Hf O O Hf O Hf O O Hf O Hf O O Hf Hf O O Hf O O Hf O O O O Hf Hf Hf O O O O O Hf O Hf O O O O O O O O Hf Hf O O O Hf Hf Hf O O O O O O Hf Hf O Ac O O Ac O Ac O Ac O Ac O O O Ac O Ac Ac O O O", "tags": "00010100001101010001111001111001111101100101001000011001000111011110001111212111112121212121211111221211212122221112212222211211122122121222122211111111111111111111", "positions_angstrom": [[9.522, 5.212, 6.44], [1.116, 10.161, 7.65], [8.882, 2.516, 6.433], [2.926, 6.248, 14.732], [2.77, 6.05, 5.607], [8.577, 0.065, 13.774], [8.828, 3.955, 5.656], [6.67, 3.954, 9.006], [2.35, 8.626, 5.725], [1.227, 9.735, 6.061], [7.606, 7.804, 12.717], [8.991, 2.69, 14.23], [7.623, 1.512, 6.166], [4.501, 8.229, 10.123], [9.323, 7.994, 6.38], [3.321, 4.538, 9.199], [2.025, 3.406, 5.345], [4.542, 7.228, 8.89], [2.175, 1.933, 7.396], [9.987, 2.403, 10.354], [8.676, 1.433, 10.425], [0.46, 1.76, 9.263], [1.207, 4.256, 13.731], [5.944, 7.46, 8.072], [6.15, 8.318, 6.692], [2.238, 3.362, 16.099], [8.775, 4.293, 14.596], [10.152, 8.151, 9.406], [2.792, 0.46, 9.561], [8.635, 5.38, 7.807], [1.447, 2.0, 5.938], [7.666, 9.578, 10.769], [5.844, 2.065, 10.914], [8.453, 8.34, 11.51], [7.882, 1.445, 14.154], [2.762, 7.699, 13.991], [1.71, 0.561, 5.218], [4.159, 3.165, 9.424], [4.917, 3.188, 16.316], [3.375, 7.465, 6.176], [9.518, 6.581, 5.597], [5.385, 2.586, 12.47], [7.717, 8.217, 6.272], [4.412, 5.721, 9.447], [3.365, 7.484, 7.801], [2.111, 4.739, 6.321], [1.096, 8.604, 11.748], [8.258, 4.146, 8.783], [6.875, 0.624, 7.332], [3.033, 4.495, 7.617], [9.944, 7.774, 7.886], [3.956, 1.856, 12.768], [0.237, 2.645, 11.74], [5.924, 9.937, 6.784], [8.842, 2.826, 8.031], [9.962, 9.726, 9.709], [4.935, 7.755, 5.72], [0.576, 4.932, 6.82], [10.242, 9.147, 5.691], [1.025, 7.862, 10.252], [8.543, 10.496, 9.732], [5.676, 2.704, 9.414], [5.98, 1.523, 8.324], [8.988, 7.347, 10.295], [3.498, 2.547, 16.742], [9.266, 3.951, 10.092], [3.379, 0.997, 16.267], [1.67, 0.915, 8.548], [10.326, 1.927, 6.061], [8.086, 10.448, 8.177], [2.039, 4.661, 10.13], [9.982, 8.639, 12.211], [8.592, 9.558, 16.818], [8.412, 3.373, 20.701], [1.365, 4.518, 24.522], [6.818, 2.893, 16.974], [8.371, 5.964, 22.992], [8.768, 2.691, 17.506], [3.111, 5.416, 18.799], [1.498, 5.083, 15.509], [7.921, 6.094, 20.781], [1.411, 10.194, 20.967], [6.614, 2.128, 22.516], [4.707, 1.425, 19.296], [1.359, 2.075, 24.459], [6.604, 7.426, 18.626], [3.114, 3.371, 24.098], [1.405, 5.53, 20.908], [6.615, 3.378, 24.102], [10.234, 4.998, 18.972], [4.868, 9.769, 24.518], [3.157, 4.14, 20.364], [10.112, 7.37, 22.501], [3.298, 9.444, 20.643], [10.418, 10.732, 18.61], [1.732, 8.636, 14.841], [10.183, 9.58, 20.15], [10.332, 3.97, 20.631], [6.618, 10.098, 22.705], [8.371, 9.776, 24.516], [6.697, 4.308, 20.472], [3.118, 4.842, 22.706], [4.272, 8.045, 17.256], [9.412, 0.879, 16.997], [10.115, 10.097, 22.694], [4.941, 5.673, 20.801], [3.113, 2.121, 22.51], [3.403, 2.686, 18.401], [4.869, 0.712, 22.996], [10.118, 8.624, 24.084], [1.366, 0.709, 22.983], [10.107, 2.124, 22.504], [4.76, 0.399, 20.993], [1.809, 9.977, 12.081], [0.356, 0.585, 15.727], [8.367, 2.082, 24.468], [4.869, 5.96, 22.995], [10.331, 7.885, 19.245], [3.12, 8.623, 24.088], [6.629, 7.376, 22.51], [3.122, 7.369, 22.506], [3.12, 10.094, 22.698], [4.862, 4.521, 24.526], [6.22, 1.202, 18.111], [3.45, 10.412, 18.924], [1.368, 7.328, 24.454], [6.71, 4.399, 18.471], [4.456, 7.017, 18.903], [1.193, 6.438, 18.941], [8.378, 7.332, 24.466], [6.618, 4.848, 22.712], [7.414, 4.377, 15.566], [8.366, 0.716, 22.99], [1.368, 5.955, 22.988], [7.019, 7.941, 20.526], [4.861, 2.078, 24.472], [4.965, 3.128, 20.449], [4.874, 7.328, 24.464], [8.368, 4.526, 24.523], [10.117, 4.842, 22.702], [8.245, 9.489, 20.634], [6.624, 8.626, 24.094], [10.114, 3.372, 24.094], [1.369, 9.769, 24.509], [6.099, 6.171, 13.728], [2.63, 7.91, 19.438], [7.372, 7.42, 15.619], [8.431, 5.972, 17.477], [9.905, 4.944, 15.602], [1.586, 1.808, 13.662], [1.78, 7.379, 12.626], [4.209, 10.208, 11.214], [6.554, 1.801, 13.329], [9.428, 8.585, 14.702], [7.404, 1.278, 15.732], [5.032, 8.331, 20.407], [4.221, 8.244, 13.601], [2.084, 9.6, 17.041], [8.614, 5.236, 13.323], [0.409, 5.202, 11.682], [6.211, 9.368, 16.58], [1.027, 6.558, 16.981], [5.472, 4.156, 12.672], [1.516, 3.001, 20.412]]}, "run_times": ["melt and quench of 2 cells with the learned potential PET-MAD, 64 runs (164 atoms): 2,915 to 5,634 s each on 4 vCPUs (AMD EPYC, Intel Xeon).", "r²SCAN relaxation, 128 runs (164 atoms): 361 to 2,056 s each on 16 vCPUs (AMD EPYC, Intel Xeon).", "HSE06 single point, 4 runs (164 atoms): 862 to 1,192 s each on 16 vCPUs (AMD EPYC)."]}